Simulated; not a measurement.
{"formula": "GeO2", "space_group": "Ama2", "property": "piezoelectric response", "method": {"name": "r²SCAN, from the Berry phases and stresses of strained cells, the Born charges and the vibrations at Γ, at 0 K", "program": "dft", "known_error": "In our tests of r²SCAN on three crystals like wurtzite, d₃₃ was 2 to 20% from the measured one, and a soft crystal's coefficients, or those whose electrons' and atoms' parts largely cancel, can be much further off."}, "notes": ["The coefficients are the independent ones of one domain, in Voigt's notation, with x along a and y in the plane of a and b. e is for a held strain, and d for a free crystal. Both change sign in the inverted crystal.", "The remaining notes are on the crystal's structure and ground state.", "The gap in r²SCAN is typically 20 to 30% too narrow, by our tests."], "values": {"largest_longitudinal_e_C_per_m2": 0.23, "largest_longitudinal_d_pC_per_N": 5.7, "largest_shear_d_pC_per_N": 12.6, "size_of_hydrostatic_d_pC_per_N": 0.4, "largest_longitudinal_g_mV_m_per_N": 123, "largest_thickness_coupling_k2_percent": 2.1, "largest_shear_thickness_coupling_k2_percent": 6.3, "largest_clamped_film_e31f_C_per_m2": 0.24, "largest_harvesting_figure_GPa": 1.3, "e_C_per_m2": {"e15": -0.13, "e24": 0.25, "e31": -0.05, "e32": 0.11, "e33": -0.03}, "d_pC_per_N": {"d15": -7.7, "d24": 12.6, "d31": -1.2, "d32": 2.8, "d33": -1.2}, "elastic_constants_GPa": {"C11": 86.6, "C12": 21.7, "C13": 8.1, "C22": 55.3, "C23": 14.3, "C33": 52.1, "C44": 19.5, "C55": 17.2, "C66": 18.9}}, "structure": {"cell": {"a": 8.597, "b": 8.957, "c": 5.077}, "sites": [["Ge", "8c", 0.0637, 0.1642, 0], ["O", "4a", 0, 0, 0.1516], ["O", "4b", 0.25, 0.1524, 0.8664], ["O", "8c", 0.0639, 0.3032, 0.2396]], "relaxed_in": "r²SCAN", "starting_structure": "a calculated one from the Alexandria database"}, "ground_state": {"method": "r²SCAN", "program": "dft", "energy_above_hull_meV_per_atom": 80, "magnetic_order": "none"}, "notes_on_the_results": {"notes": ["The longitudinal e is largest in size along (x, y, z) = (0.00, 0.83, 0.56), at +0.23 C/m². Of that, −0.27 comes from the electrons with the atoms held, and +0.50 from the atoms' shifts, to which the vibration at 842 cm⁻¹ (90% O and 10% Ge, by kinetic energy) gives +0.37.", "A plate's most nearly longitudinal thickness vibration has a coupling k² of up to 2.1%, with the plate's normal along (x, y, z) = (0.00, 0.82, 0.58). Along it, the static permittivity with the cell held is 5.0, and the stiffness against stretching is 54 GPa. A shear thickness vibration's k² is up to 6.3%, with the normal along b. Its motion is along (x, y, z) = (0.00, 0.00, 1.00), with an e of 0.25 C/m² in size and a stiffness at zero field of 19.5 GPa. The static permittivity along that normal is 5.2.", "In a film that its substrate holds in the plane, the transverse coefficient e₃₁,f, which is the charge on its faces for a stretch in the plane, is up to 0.24 C/m² in size, with the film's normal along (x, y, z) = (0.00, 0.84, 0.54). With that normal, e₃₁,f is −0.24 C/m² for a stretch along (x, y, z) = (0.00, −0.54, 0.84), against −0.09 for one across that. Of the −0.24, +0.25 comes from the electrons with the atoms held, and −0.49 from the atoms' shifts, to which the vibration at 842 cm⁻¹ (90% O and 10% Ge, by kinetic energy) gives −0.47. The harvesting figure e₃₁,f²/ε is up to 1.3 GPa, with the normal along (x, y, z) = (0.00, 0.84, 0.55), where the film's relative permittivity is 5.1.", "In size, the largest longitudinal d is 5.7 pC/N, along (x, y, z) = (0.00, 0.83, 0.56). The largest voltage coefficient g of a plate with electrodes on its faces, which is d over the free crystal's permittivity, both along its normal, is 123 mV m/N, along (x, y, z) = (0.00, 0.82, 0.58). The largest shear coefficient of any cut is 12.6 pC/N in size, with the field along b, and the shear in a plane that contains the field. The hydrostatic coefficient, which is the polarisation that an equal pressure on all sides gives, is 0.4 pC/N in size. For a field along the polar axis, in whichever sense gives the larger result, the least of the three principal strain coefficients is −1.2 pC/N.", "The remaining notes are on the crystal's structure and ground state.", "The crystal lies 80 meV per atom above another structure of this formula, one from the Materials Project in space group P4_2/mnm."]}, "run_times": {"this_property": ["r²SCAN DFPT Γ-point phonons, permittivity and Born charges with their ground state (12 atoms, 48 k-points, further k-points of its own for the field's response): 18 s on 16 vCPUs (AMD EPYC).", "r²SCAN single point with Berry-phase polarisation, 7 runs (12 atoms, 75 k-points): 20 to 29 s each on 4 vCPUs (Intel Xeon), summing to 2.9 min.", "Together these used 16 vCPU-minutes."]}}